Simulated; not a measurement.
{"formula": "Rb3Y2US6", "space_group": "C2/m", "property": "effective masses", "method": {"name": "r²SCAN+rVV10 without spin–orbit coupling or phonons, as the bare bands' conductivity masses, averaged over each edge's carriers at 300 K", "program": "The DFT code and BoltzTraP2 26.3.1", "known_error": "We have no test on magnets or on bands as narrow as its holes', whose masses depend strongly on the functional, and whose real carriers often hop as small polarons."}, "notes": ["A carrier's mass is the harmonic mean over directions.", "The distance to the next band is the least at one k-point, among the states within 0.1 eV of the edge.", "A density-of-states mass is that of one band with both spins which would hold as many carriers.", "The moments are held in their order, which a real crystal may have lost at 300 K. Another order, even of nearly the same energy, can halve or double a heavy mass.", "Values are capped at 50 mₑ. A heavier mass is only rough, and the interpolation's noise can make it far too light.", "In reality an actinide's 5f bands are much changed by spin–orbit coupling and by correlation, which are left out, so the figures for any edge that is made of them are only a rough guide.", "Coordinates of k are in the reciprocal axes of the conventional cell.", "The remaining notes are on the crystal's structure and ground state.", "A partly filled 5f shell has several states in r²SCAN, and a calculation can end in one that is up to 0.1 eV per atom above the lowest, with another gap and another ranking of the magnetic orders.", "The ground state's moments on uranium are the spins alone, without the orbital moments that spin–orbit coupling brings. The real moments on uranium, and their order, may be quite different, or they may vanish.", "r²SCAN puts the filled 5f levels of uranium too high and the empty ones too low, so the real gap may be much wider than r²SCAN's.", "With spin–orbit coupling a gap in r²SCAN+rVV10 is usually too narrow, so it needn't be nearer the real one than the gap without.", "r²SCAN+rVV10 can choose the wrong magnetic order, or give one to a crystal that really has none."], "caution": "Some of these results are doubtful; see the notes after them.", "values": {"electron_mass_mₑ": 0.46, "electron_masses_by_direction_mₑ": {"along a": 0.4, "along b": 0.41, "normal to the ab plane": 0.67}, "electron_density_of_states_mass_mₑ": 0.72, "effective_density_of_conduction_states_at_300_K_per_cm3": 1.5e+19, "conduction_bottom_at": "zone-boundary point k = (0, 1, 0)", "distance_to_the_next_conduction_band_of_its_spin_eV": 0.47, "distance_to_the_conduction_bottom_of_the_other_spin_eV": 0.16, "hole_mass_mₑ": 8.6, "hole_masses_by_direction_mₑ": {"along b": 5.8, "along a": 5.9, "normal to the ab plane": "over 50"}, "hole_density_of_states_mass_mₑ": 6.7, "effective_density_of_valence_states_at_300_K_per_cm3": 4.4e+20, "valence_top_at": "near k = (0.34, 1, −0.4)", "distance_to_the_next_valence_band_of_its_spin_eV": 0.0, "distance_to_the_valence_top_of_the_other_spin_eV": 2.62}, "structure": {"cell": {"a": 7.088, "b": 12.277, "c": 7.973, "beta": 107.24}, "sites": [["Rb", "2a", 0, 0, 0], ["Rb", "4g", 0, 0.3341, 0], ["Y", "4h", 0, 0.1667, 0.5], ["U", "2d", 0, 0.5, 0.5], ["S", "4i", 0.2251, 0, 0.6953], ["S", "8j", 0.2352, 0.33, 0.6955]], "relaxed_in": "r²SCAN+rVV10", "starting_structure": "a calculated one from the Alexandria database"}, "ground_state": {"method": "r²SCAN+rVV10", "program": "dft", "energy_above_hull_meV_per_atom": 4, "magnetic_order": "ferromagnetic", "kind_of_order_is_decided_in_this_method": false}, "notes_on_the_results": {"notes": ["Spin–orbit coupling, which is left out, takes much of r²SCAN+rVV10's gap, so the real masses may be far from these, and even several times lighter.", "The valence band comes within 0.02 eV of its top at a point near k = (0.34, 1, −0.22) too.", "Holes, whose edge lies at a point near k = (0.34, 1, −0.4): 5.79 mₑ along b, 5.87 along a and 210 normal to the ab plane, with a harmonic mean of 8.63. Their band comes within 0.02 eV of that edge at a point near k = (0.34, 1, −0.22). Their density-of-states mass, that of one band with both spins which would hold as many carriers as all their valleys do, is 6.75 mₑ. At the edge's own wavevector, the next band of its spin lies 0.10 eV lower. Among the states within 0.1 eV of the edge, that vertical distance falls to zero. The other spin's edge lies about 2.62 eV lower.", "The gap of these bands, 0.12 eV, is well under HSE06's, 0.97, so their edges may be other states than the real ones, or have other shapes.", "The remaining notes are on the crystal's structure and ground state.", "The magnetic order is undecided, since the lowest states are too close to rank with confidence. The spins lie 7.1 Å or more apart and hardly couple, so they would be paramagnetic at all but the lowest temperatures."]}, "run_times": {"this_property": ["r²SCAN+rVV10 single point with band energies, 7 runs (12 atoms, 160 k-points, spin-polarised): from 25 s (bands at 1 k-point) to 2.1 min (bands at 250 k-points) on 16 vCPUs, summing to 9.4 min.", "BoltzTraP2, band interpolation and Boltzmann transport (12 atoms, 8 bands, 759 irreducible k-points): 25 s on 4 vCPUs (Intel Xeon).", "Together these used 2.5 vCPU-hours."]}}